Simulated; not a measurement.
{"formula": "SrCoCmSbO6", "space_group": "Cm", "property": "relaxed structure and formation energy", "method": {"name": "r²SCAN+U (U = 2.3 eV on Co)", "program": "dft", "known_error": "On oxides and halides with a U in our tests, it missed measured formation enthalpies by 0.03 eV per atom and volumes by 1% on average."}, "notes": ["DFT took every step of the relaxation. No distortion of lower symmetry was looked for, except any that an order of spins or orbitals brings, so the crystal may be unstable against one.", "The values with spin–orbit coupling rest on a further run, with no atom moved and the spins started along c. All the others leave it out. With Pa to Cm we haven't tested the coupling's effect on the formation energy against measurement, and it can differ much between functionals and between programs.", "The hull is built from a list of measured and predicted phases of these elements, in the same method. Most of those were relaxed by a learned potential and then loosely by DFT, which in a few left the potential's cell as it was.", "The energies of the metals with a U, and of O₂, F₂ and Cl₂, each have a shift that is fitted to measured formation enthalpies.", "The density takes Cm's mass number as 247.", "A label such as O1 counts that element's sites, in the structure's order.", "Nearly all the compounds of Cm from which the hull is built are copies of like elements' compounds, so a missing competing phase is likelier than usual.", "Curium has no stable isotope, so this crystal is radioactive.", "Its gap is called direct or indirect in the zone of the magnetic cell, which is twice as large as the crystal's primitive cell and folds its bands.", "In our tests on oxides, the gap in r²SCAN with a U missed measured ones by 0.5 eV on average, and was about as often too wide as too narrow.", "r²SCAN+U can choose the wrong magnetic order, or give one to a crystal that really has none.", "With a U, an order of the d orbitals can distort a crystal far more than it really does."], "caution": "Some of these results are doubtful; see the notes after them.", "values": {"formation_energy_eV_per_atom": -2.485, "energy_above_hull_meV_per_atom": 8, "band_gap_eV": 2.92, "gap_is_direct": false, "least_direct_gap_eV": 2.96, "density_g_per_cm3": 8.03, "volume_Å3_per_atom": 12.64, "magnetic_order": "antiferromagnetic", "kind_of_order_is_decided_in_this_method": true, "net_moment_μB_per_formula_unit": 0.0, "formation_energy_with_spin_orbit_eV_per_atom": -2.473, "band_gap_with_spin_orbit_eV": 2.89, "dimensions_of_bonding": 3, "is_polar": true, "nearest_neighbours_Å": {"Sb–O": 1.97, "Co–O": 2.08, "Cm–O": 2.36, "Sr–O": 2.43}, "neighbours": {"Sr": "11 O at 2.43 to 3.12 Å [1 more O at 3.23 Å]", "Co": "6 O at 2.08 to 2.18 Å [CoO₆ octahedron, angles 81 to 94°]", "Cm": "7 O (5 at 2.36 to 2.41 and 2 at 2.86 Å) [5 more O at 3.24 to 3.30 Å]", "Sb": "6 O at 1.97 to 2.00 Å [SbO₆ octahedron, angles 83 to 93°]", "O1": "1 Sb at 2.00 Å, 1 Co at 2.18 Å, 1 Cm at 2.36 Å and 2 Sr at 2.87 Å", "O2": "1 Sb at 1.97 Å, 1 Co at 2.12 Å (Sb–O–Co 155°), 1 Sr at 2.43 Å and 2 Cm at 2.86 Å", "O3 and O4": "1 Sb at 1.98 to 1.99 Å, 1 Co at 2.08 to 2.09 Å (Sb–O–Co 155 to 156°), 1 Cm at 2.40 to 2.41 Å and 2 Sr (1 at 2.56 to 2.60 and 1 at 3.07 to 3.12 Å)"}, "shortest_distances_of_other_pairs_Å": {"Cm–Sb": 3.36, "Co–Cm": 3.38, "Sr–Sb": 3.42, "Sr–Co": 3.42, "Sr–Cm": 3.86, "Co–Sb": 3.97}, "lowest_mixture_of_other_formulas": [{"formula": "Sr2Sb2O7", "space_group": "Imma", "share_of_atoms": 0.275, "formation_energy_eV_per_atom": -2.429, "structure_is_from": "the Materials Project"}, {"formula": "Cm3SbO7", "space_group": "Cmcm", "share_of_atoms": 0.275, "formation_energy_eV_per_atom": -3.098, "structure_is_by_analogy": true}, {"formula": "Sr2CmSbO6", "space_group": "P2_1/c", "share_of_atoms": 0.25, "formation_energy_eV_per_atom": -2.909, "structure_is_by_analogy": true}, {"formula": "CoO", "space_group": "P6_3mc", "share_of_atoms": 0.2, "formation_energy_eV_per_atom": -1.233, "structure_is_from": "the Materials Project"}], "energy_above_that_mixture_meV_per_atom": 8}, "structure": {"cell": {"a": 9.778, "b": 5.597, "c": 5.653, "beta": 125.21}, "sites": [["Sr", "2a", 0, 0, 0], ["Co", "2a", 0.2495, 0, 0.741], ["Cm", "2a", 0.5011, 0, 0.4716], ["Sb", "2a", 0.7507, 0, 0.2431], ["O", "2a", 0.5121, 0, 0.8996], ["O", "2a", 0.9905, 0, 0.5613], ["O", "4b", 0.1961, 0.2644, 0.4408], ["O", "4b", 0.3015, 0.2429, 0.0641]], "relaxed_in": "r²SCAN+U (U = 2.3 eV on Co)", "before_relaxation": {"source": "a guess, made by putting other elements into another crystal's structure, with its cell estimated from like compounds, by learned potentials and a fit to DFT's volumes", "space_group": "F-43m", "cell": {"a": 7.897}, "sites": [["Sr", "4a", 0, 0, 0], ["Co", "4c", 0.25, 0.25, 0.25], ["Cm", "4b", 0.5, 0.5, 0.5], ["Sb", "4d", 0.75, 0.75, 0.75], ["O", "24g", 0.5036, 0.25, 0.25]]}}, "notes_on_the_results": {"notes": ["The crystal's relaxation began in space group F-43m with 10 atoms in the primitive cell, and didn't keep that symmetry.", "Through its 11 O, Sr shares faces with 3 Co and 3 Sb, edges with 1 Co, 6 Cm and 1 Sb, and corners with 10 Sr. Through its 6 O, Co shares faces with 3 Sr, edges with 1 Sr and 3 Cm, and corners with 1 Cm and 6 Sb. Through its 7 O, Cm shares edges with 6 Sr, 3 Co and 3 Sb, and corners with 1 Co, 2 Cm and 1 Sb. Through its 6 O, Sb shares faces with 3 Sr, edges with 1 Sr and 3 Cm, and corners with 6 Co and 1 Cm.", "The formation energy is relative to fcc Sr (ferromagnetic in r²SCAN, unlike the real metal; the moments lower that metal by about 8 meV per Sr atom), Co's fitted energy, antiferromagnetic distorted double hcp Cm, rhombohedral Sb and O₂'s fitted energy.", "The CoO in the mixture lies 4 meV per atom below its usual form, which is in space group Fm-3m (COD 1533087).", "Another structure of this formula, one built by analogy with a form of SrNdCoSbO₆, in space group P1, lies 1 meV per atom below the crystal, which counts as a tie, and has nearly the same volume.", "Occupations of the d shells' natural orbitals, out of 1 for each spin, with U = 2.3 eV on Co: Co, majority 1.00 × 3, 0.99 × 2 and minority 0.99 × 2, 0.12, 0.11, 0.04.", "The electrons with a U may settle in several states, and this is the lowest that a search found in this cell. The orbitals with a U have less symmetry than the starting structure, and the atoms were free to follow."]}, "run_times": {"relaxation_and_ground_state": ["r²SCAN+U single point, 20 runs (spin-polarised): from 8 s to 28 s (both of those: 10 atoms, 4×4×4 k-mesh) on 4 vCPUs (AMD EPYC), summing to 5.9 min.", "r²SCAN+U single point, 8 runs (spin-polarised): from 10 s (20 atoms, 32 k-points, light settings) to 1.9 min (20 atoms, 192 k-points) on 16 vCPUs, summing to 4.8 min.", "r²SCAN+U search for the lowest filling of the orbitals, 4 runs (spin-polarised, light settings): from 16 s (20 atoms, 12 k-points) to 31 s (10 atoms, 3×3×3 k-mesh) on 4 vCPUs (AMD EPYC), summing to 92 s.", "r²SCAN+U relaxation, 2 runs (10 atoms, 4×4×4 k-mesh, spin-polarised): 94 s (14 steps) and 4.5 min (19 steps) on 4 vCPUs (AMD EPYC).", "r²SCAN+U relaxation (10 atoms, 4×4×4 k-mesh, spin-polarised, 9 steps): 78 s on 16 vCPUs (Intel Xeon).", "r²SCAN+U single point with band energies, 3 runs (20 atoms, spin-polarised): from 42 s (24 k-points, bands at 12 k-points) to 7.6 min (192 k-points, bands at 142 k-points) on 16 vCPUs (Intel Xeon), summing to 11 min.", "r²SCAN+U+SOC single point with band energies (20 atoms, 24 k-points, bands at 12 k-points): 2.0 min on 16 vCPUs (Intel Xeon).", "Together these used 6.0 vCPU-hours."]}}